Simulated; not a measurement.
{"formula": "Tl2Ni(CN)4", "space_group": "P2_1/c", "property": "spin–orbit splittings at the band edges", "method": {"name": "r²SCAN with spin–orbit coupling", "program": "dft", "known_error": "In our tests on 11 semiconductors with no atom heavier than tellurium, r²SCAN's split-off energies were typically 5% under the measured ones (in Carrier and Wei, arXiv:cond-mat/0403409), while its gaps are usually too narrow, and its spin splittings have had only one test against measurement (Sakano et al., arXiv:1205.3005)."}, "notes": ["The bands, and so the gap, were made self-consistent with spin–orbit coupling, with no atom moved.", "The crystal has an inversion, which with time reversal keeps every level twofold, so no band's spins are split.", "Coordinates of k are in the reciprocal axes of the conventional cell.", "The remaining notes are on the crystal's structure and ground state.", "The gap in r²SCAN is typically 20 to 30% too narrow, by our tests.", "With spin–orbit coupling a gap in r²SCAN is usually too narrow, so it needn't be nearer the real one than the gap without."], "values": {"r²SCAN_gap_without_the_coupling_eV": 2.4, "r²SCAN_gap_with_the_coupling_eV": 2.27, "valence_top_at": "Γ", "conduction_bottom_at": "near k = (0.04, 0.5, −0.38)", "valence_spin_splitting_meV": 0, "valence_spin_splitting_coefficient_α_eV_Å": 0, "conduction_spin_splitting_meV": 0, "conduction_spin_splitting_coefficient_α_eV_Å": 0}, "structure": {"cell": {"a": 6.222, "b": 7.143, "c": 9.762, "beta": 112.58}, "sites": [["Tl", "4e", 0.3046, 0.157, 0.5793], ["Ni", "2a", 0, 0, 0], ["C", "4e", 0.0041, 0.4998, 0.6896], ["C", "4e", 0.2521, 0.6586, 0.5605], ["N", "4e", 0.0077, 0.0005, 0.3097], ["N", "4e", 0.4102, 0.739, 0.1003]], "relaxed_in": "r²SCAN", "starting_structure": "a measured one from the Crystallography Open Database"}, "ground_state": {"method": "r²SCAN", "program": "dft", "energy_above_hull_meV_per_atom": 211, "magnetic_order": "none"}, "notes_on_the_results": {"notes": ["Without the coupling, neither edge is a threefold level that lies clear of the other bands, so no split-off energy is given."]}, "run_times": {"this_property": ["r²SCAN+SOC single point with band energies (22 atoms, 24 k-points, with a search for the band edges over many further k-points): 58 s on 16 vCPUs (AMD EPYC)."]}}